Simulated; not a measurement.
{"formula": "BaAg2SnTe3Se", "space_group": "P1", "property": "dielectric response", "method": {"name": "r²SCAN perturbation theory for the field, and r²SCAN+rVV10 finite displacements for the vibrations, at 0 K", "program": "dft", "known_error": "In our tests against measurements, in r²SCAN, electronic permittivities were typically 5% off (81 crystals)."}, "notes": ["The values leave out spin–orbit coupling.", "The remaining notes are on the crystal's structure and ground state.", "r²SCAN+rVV10 puts Cu's and Ag's filled d levels too high, so such a compound's gap is typically 0.6 to 1.1 eV too narrow, and can close."], "caution": "Some of these results are doubtful; see the notes after them.", "structure": {"cell": {"a": 6.913, "b": 6.9, "c": 6.987, "alpha": 109.08, "beta": 115.9, "gamma": 102.51}, "sites": [["Ag", "1a", 0, 0, 0], ["Ag", "1a", 0.3768, 0.4158, 0.1493], ["Ba", "1a", 0.1834, 0.7509, 0.5073], ["Sn", "1a", 0.7131, 0.2148, 0.5096], ["Te", "1a", 0.1007, 0.5967, 0.916], ["Te", "1a", 0.3176, 0.267, 0.4892], ["Te", "1a", 0.6687, 0.2114, 0.0964], ["Se", "1a", 0.7298, 0.8581, 0.5378]], "relaxed_in": "r²SCAN+rVV10", "starting_structure": "a calculated one from the Open Quantum Materials Database"}, "values": {"static_permittivity": null, "electronic_permittivity": null, "ionic_permittivity": null, "refractive_index": null, "principal_refractive_indices": null, "birefringence": null, "reflectance_below_the_gap": null, "electronic_polarisability_Å3_per_formula_unit": null, "static_permittivity_tensor": null, "electronic_permittivity_tensor": null, "born_charges_e": null, "infrared_active_frequencies_cm-1": null, "permittivity_that_each_adds": null, "other_optical_frequencies_cm-1": null, "highest_polar_longitudinal_frequency_cm-1": null}, "ground_state": {"method": "r²SCAN+rVV10", "program": "dft", "energy_above_hull_meV_per_atom": 40, "magnetic_order": "none"}, "notes_on_the_results": {"notes": ["The numbers that follow are only as calculated, and are too unsure to count as results. In r²SCAN+rVV10 the least direct gap is only 0.23 eV, under our limit of 0.3 eV, below which the response to a field may not be converged.", "Electronic permittivity ε∞, with the ions held: principal values of 8.00, 8.76 and 10.26, with a mean of 9.01. Well below the gap and above the vibrations, the mean gives a refractive index of 3.001, and the birefringence is 0.374. The least direct gap is only 0.23 eV in r²SCAN+rVV10, whose gaps are usually too narrow, so the electronic permittivity and the figures that grow with it may be too large. In our tests r²SCAN's ε∞ was 7% above measurement in GaAs, but 29% in Cu₂O, whose band edge has d states.", "Born charges in e, as means over directions, with their range over an element's sites: Ag +1.11 to +1.14, Ba +2.82, Sn +2.84, Te −1.99 to −1.85, Se −2.20.", "Static permittivity, with the ions free and the cell held: principal values of 12.9, 14.0 and 16.8, with a mean of 14.6. Of the 5.58 that the ions add to the mean permittivity, 0.72 comes from the vibration at 110 cm⁻¹ (kinetic energy 49% Te and 38% Ba), 0.66 from that at 32 cm⁻¹ (59% Ag, 23% Te and 12% Ba) and 0.59 from that at 59 cm⁻¹ (45% Ag, 25% Te and 14% Ba). The lowest vibration that adds 0.1 or more is at 28 cm⁻¹ (46% Ag, 26% Ba and 19% Te), and adds 0.27. The polar vibrations' mean frequency, weighted by what each adds and taken over inverse squares, is 56 cm⁻¹.", "Optical vibrations at Γ, without the longitudinal shift, run from 28 to 222 cm⁻¹, and number 21. The lowest optical vibration's kinetic energy is 46% Ag, 26% Ba and 19% Te, and the highest one's 54% Se and 41% Sn. With the field that a long polar wave brings, the highest frequency in any direction is 230 cm⁻¹.", "The remaining notes are on the crystal's structure and ground state.", "The crystal's relaxation moved far from the starting structure."]}, "run_times": {"this_property": ["r²SCAN+rVV10 finite-difference Γ-point phonons with their ground state (8 atoms, 180 k-points): 6.6 min on 16 vCPUs (Intel Xeon).", "r²SCAN DFPT permittivity and Born charges with their ground state (8 atoms, 180 k-points, further k-points of its own for the field's response): 3.6 min on 16 vCPUs (Intel Xeon).", "Together these used 2.7 vCPU-hours."]}}